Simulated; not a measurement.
{"fragment": "Al(CH3CH(CH2)CH3)(iPr-amd)", "formula": "AlC12H26N2", "abbreviations": {"CH3CH(CH2)CH3": "isobutyl, C4H9", "iPr-amd": "N,N'-diisopropylacetamidinate, C8H17N2"}, "face": "CoAl(110)", "about": "Part of a network of reactions for the thermal atomic layer deposition of CoAl on itself. The slab was cut from the crystal at rev-vdW-DF2's lattice (a = 2.839 Å), and is 6.2 Å thick, with its lowest 50% of atoms held and Al and Co outermost. It's the face that NiAl and RhAl have lowest in rev-vdW-DF2, and its surface energy is 5% above that of CoAl's own lowest, (210), at the middle of the film's range of chemical potentials. In rev-vdW-DF2's tests of this slab with Cl, CO and an adatom, a finer k-mesh than the energies' moved an energy of adsorption by up to 0.02 eV (0.8%), a wider cell (where the site was the same) by 0.006 eV (0.3%), and more held layers by 0.04 eV (1.9%), where the percentages are of those energies' mean size. The clean slab has no moment in rev-vdW-DF2, but r²SCAN+rVV10 has a magnetic state that is 41 meV an atom lower, which isn't used.", "method": "Plane-wave PAW DFT. rev-vdW-DF2 made the structures and vibrations, from starts that learned potentials proposed, and r²SCAN+rVV10, optB88-vdW and RPBE are single points on those structures. optB88-vdW is close kin to rev-vdW-DF2, so their agreement shows little, and RPBE has no dispersion, so it binds large fragments too weakly. A star marks what is adsorbed. Each fragment is alone in its cell on a clean face, where a film that grows is crowded and rough. Energies are electronic, with no zero-point energy unless they say so. The slab is Al56Co56, with its lowest 56 atoms held, in a cell of 1.60 nm² by 25 Å, with a dipole correction. Its k-mesh is 2×2 shifted for structures and 2×2 shifted for energies, which are extrapolated from a Gaussian smearing of 0.2 eV. Each energy had a search for lower electronic states. rev-vdW-DF2's also tested for a magnet, and the other methods have spin only where it found one. Free molecules and solids were relaxed in rev-vdW-DF2 too, in cells and meshes of their own, and each method has one cutoff for them and the slab. Atoms count as bonded within 1.22 times the sum of their covalent radii plus 0.1 Å, and hollows of different stacking aren't told apart. Wavenumbers are with the slab held still, so by the reduced mass the stretch of a bond to one of its atoms is too low, by up to about half where that atom is much the lighter.", "search": "The learned potential PET-MAD relaxed 112 starts, which were made by docking it at random sites. It then tried 96 changes to the lowest. Another learned potential relaxed 144 more starts. DFT relaxed 4 of the proposed structures.", "known_errors": ["Against 9 binding energies of H, O and small molecules on Ru, Rh and Ir, derived from measurements, the mean absolute error was 0.33 eV (29% of the mean size) in rev-vdW-DF2, 0.49 (43%) in r²SCAN+rVV10, 0.33 (29%) in optB88-vdW and 0.29 (25%) in RPBE. In rev-vdW-DF2, all of them were too strong. RPBE's error is mostly that of NH₃ and two alkanes, which it binds too weakly or not at all. In rev-vdW-DF2, 7 differences between them of over 0.2 eV (0.61 on average) were 25% off, and 100% had the right sign. So rev-vdW-DF2 missed our pass mark (0.2 eV and 25%, with differences under 50% off and 85% right in sign). Trends between faces are barely tested. No measured case had a halogen, a precursor or a large ligand, or was on Mo or a compound.", "In all 26 whole reactions that were checked against tabulated enthalpies (of metal halides, carbonyls and RuO₄), all four methods put the way from the gaseous precursor to the film too far uphill, by a mean 1.6 to 1.9 eV a molecule (47% to 57% of the mean size). Their spread doesn't show this error, and how it's shared among the steps is unknown.", "A random 75 early fragments were searched again, about three times as hard and from another seed. In rev-vdW-DF2 that found a state over 0.1 eV lower (3% of a mean formation energy) in 6 of them, by at most 0.8 eV. The larger ones among them had had about 50 to 65 starts on PET-MAD, where later ones have 112."], "first_starts_that_became_something_else_on_PET-MAD": {"Al(iPr-amd)* + CH3CH(CH2)CH3*": 2, "Al(CH3CH(CH3)NC(CH2)NCH(CH3)CH3)(CH3CH(CH2)CH3)* + H*": 2, "Al(CH3CH(CH3)NCNCH(CH3)CH3)(CH3CH(CH2)CH3)(CH2)* + H*": 1}, "formation_energy_eV": {"reaction": "Al(solid) + 12 CH4(g) + 2 NH3(g) → Al(CH3CH(CH2)CH3)(iPr-amd)* + 14 H2(g)", "rev-vdW-DF2": 5.99, "r²SCAN+rVV10": 7.01, "optB88-vdW": 5.58, "RPBE": 10.61, "range": "5.03 eV, 69% of their mean size (1.43 eV without RPBE)", "signs": "agree"}, "in_rev-vdW-DF2": {"bonded": "Al to 1 Al and 1 Co; N to 1 Al", "bonds_to_the_slab_Å": {"Al1–Co(s)": [2.35], "Al1–Al(s)": [2.9], "N20–Al(s)": [2.2]}, "own_bonds_Å": {"Al1–C2": 2.0, "C2–C5": 1.53, "C5–H6": 1.15, "C5–C7": 1.52, "C5–C11": 1.53, "Al1–C19": 2.46, "C15–C19": 1.5, "Al1–N20": 2.06, "C19–N20": 1.39, "N20–C21": 1.49, "C21–C23": 1.53, "C21–C27": 1.53, "Al1–N31": 1.99, "C19–N31": 1.31, "N31–C32": 1.47, "C32–C34": 1.53, "C32–C38": 1.52}, "bader_charge_e": 0.39, "bader_charges_e": {"Al1": 2.12, "C2": -0.64, "C5": 0.07, "C7": 0.01, "C11": 0.02, "C15": 0.01, "C19": 0.94, "N20": -1.41, "C21": 0.32, "C23": 0.02, "C27": 0.0, "N31": -1.32, "C32": 0.35, "C34": 0.03, "C38": 0.01}, "work_function_eV": {"clean": 5.01, "with_it": 3.91}, "d_band_centre_of_the_bonded_atoms_when_clean_eV": -0.72, "largest_move_of_a_slab_atom_Å": 0.28, "wavenumbers_cm-1": "40 44 49 58 67 82 94 99 110 112 120 136 138 181 184 204 207 210 231 245 248 261 265 283 294 295 324 343 363 380 387 402 425 440 446 487 564 595 597 640 664 766 806 824 861 882 893 899 911 920 930 934 940 976 986 1009 1036 1045 1097 1107 1110 1114 1135 1147 1148 1157 1162 1226 1252 1258 1280 1287 1313 1338 1340 1346 1349 1358 1360 1365 1372 1383 1402 1410 1419 1422 1428 1428 1429 1435 1440 1443 1447 1447 1451 1457 1533 2382 2819 2847 2870 2880 2908 2912 2921 2923 2935 2944 2950 2969 2971 2975 2979 2983 2985 2996 3006 3009 3011 3017 3031 3039 3040", "poses_and_their_eV_above_it_on_the_structures_mesh": [["Al to 1 Al and 1 Co; N to 1 Al", 0.0], ["Al to 1 Al and 1 Co; N to 1 Al", 0.05], ["Al to 1 Al and 1 Co; N to 1 Al and 1 Co", 0.16], ["Al to 2 Al and 2 Co; N to 1 Co", 0.17]], "structure_Å": "Al1 0.00 0.00 2.17; C2 -0.92 -1.30 3.37; H3 -0.21 -2.15 3.38; H4 -0.94 -0.92 4.42; C5 -2.31 -1.80 2.99; H6 -2.34 -1.89 1.84; C7 -3.41 -0.82 3.37; H8 -3.26 0.17 2.91; H9 -4.40 -1.18 3.05; H10 -3.44 -0.69 4.46; C11 -2.62 -3.20 3.52; H12 -1.86 -3.93 3.19; H13 -3.60 -3.56 3.16; H14 -2.63 -3.20 4.62; C15 1.99 3.12 3.56; H16 1.70 3.43 4.58; H17 1.82 3.97 2.89; H18 3.06 2.88 3.57; C19 1.18 1.94 3.11; N20 -0.05 2.04 2.47; C21 -1.12 2.88 3.08; H22 -1.98 2.75 2.38; C23 -1.53 2.35 4.46; H24 -0.71 2.47 5.18; H25 -2.40 2.92 4.83; H26 -1.81 1.29 4.41; C27 -0.83 4.38 3.15; H28 -0.36 4.74 2.21; H29 -0.17 4.65 3.99; H30 -1.77 4.93 3.27; N31 1.58 0.69 3.17; C32 2.85 0.24 3.77; H33 3.68 0.80 3.29; C34 2.85 0.50 5.28; H35 2.76 1.57 5.53; H36 3.79 0.13 5.72; H37 2.01 -0.03 5.75; C38 3.04 -1.25 3.51; H39 3.99 -1.59 3.95; H40 2.22 -1.83 3.96; H41 3.08 -1.49 2.43; Al(s) -0.03 2.20 0.28; Co(s) -0.02 -0.25 -0.17"}, "run_times": ["a search for a fragment's poses with the learned potential PET-MAD (153 atoms): 2,064 s on 16 vCPUs (Intel Xeon).", "relaxations with a learned potential, and not DFT (153 atoms): 44 s on one shared H100.", "rev-vdW-DF2 relaxation of a slab, 5 runs (112 to 153 atoms): 90 to 787 s each on 16 vCPUs (AMD EPYC, Intel Xeon).", "rev-vdW-DF2 single point on a slab, with a search for lower electronic states, 3 runs (112 to 153 atoms): 39 to 1,144 s each on 16 vCPUs (AMD EPYC).", "r²SCAN+rVV10 single point on a slab, with a search for lower electronic states, 2 runs (112 to 153 atoms): 171 to 229 s each on 16 vCPUs (AMD EPYC).", "optB88-vdW single point on a slab, with a search for lower electronic states, 2 runs (112 to 153 atoms): 59 to 183 s each on 16 vCPUs (AMD EPYC, Intel Xeon).", "RPBE single point on a slab, with a search for lower electronic states, 2 runs (112 to 153 atoms): 37 to 43 s each on 16 vCPUs (AMD EPYC).", "rev-vdW-DF2 force constants of an adsorbate by finite differences in the DFT code, 7 runs (153 atoms): 652 to 2,906 s each on 16 vCPUs (AMD EPYC, Intel Xeon)."]}